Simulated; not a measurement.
{"formula": "MgGa12Al6", "space_group": "R-3m", "property": "electric field gradients and quadrupole couplings", "method": {"name": "r²SCAN", "program": "dft", "known_error": "In our tests on 74 crystals, 83 quadrupole couplings of various elements lay typically 10% from the measured ones, and within 25% four times in five, though small ones can be far off."}, "notes": ["The gradients are for atoms at rest. Vzz is the tensor's principal value of largest size. A coupling is the size of eQVzz/h, for the isotope's tabulated quadrupole moment Q (Stone, IAEA, INDC(NDS)-0833, 2021). A site's number counts its element's sites in the structure's order."], "caution": "Some of these results are doubtful; see the notes after them.", "values": {"sites": {"Mg": {"Vzz_1e21_V_per_m2": -2.37, "asymmetry": 0.0, "isotope": "25Mg", "quadrupole_coupling_size_MHz": 11.4, "highest_NQR_line_MHz": 3.42}, "Ga1": {"Vzz_1e21_V_per_m2": -3.4, "asymmetry": 0.88, "isotope": "69Ga", "quadrupole_coupling_size_MHz": 14.1, "highest_NQR_line_MHz": 7.9}, "Ga2": {"Vzz_1e21_V_per_m2": 3.35, "asymmetry": 0.49, "isotope": "69Ga", "quadrupole_coupling_size_MHz": 13.9, "highest_NQR_line_MHz": 7.2}, "Al": {"Vzz_1e21_V_per_m2": 0.69, "asymmetry": 0.46, "Vzz_axis": "at 80° to its shortest bond (to Ga)", "isotope": "27Al", "quadrupole_coupling_size_MHz": 2.44, "highest_NQR_line_MHz": 0.706}}}, "structure": {"cell": {"a": 11.937, "c": 8.475}, "sites": [["Mg", "3a", 0, 0, 0], ["Ga", "18g", 0.3892, 0, 0.5], ["Ga", "18h", 0.0801, 0.9199, 0.2729], ["Al", "18h", 0.1327, 0.8673, 0.5625]], "relaxed_in": "r²SCAN", "starting_structure": "a calculated one from the Alexandria database"}, "ground_state": {"method": "r²SCAN", "program": "dft", "energy_above_hull_meV_per_atom": 100, "magnetic_order": "none"}, "notes_on_the_results": {"notes": ["By Löwdin's projections, Al's p orbital along the axis of Vzz holds 0.63 electrons, and the two across it 0.65 each on average. These counts move charge from anions to cations, so they compare only between sites with like neighbours, and to about 0.03 electron. In our tests an imbalance of under 0.2 electron followed the gradient poorly.", "At Mg, Ga1 and Ga2, a coarser mesh of k-points may change the gradient by up to a quarter, or by 0.04 × 10²¹ V/m² where it is small.", "Where the asymmetry is near 1, Vzz's sign and axis say little."]}, "run_times": {"this_property": ["r²SCAN single point with electric field gradients, 2 runs (19 atoms): 12 s (7×7×7 k-mesh) and 25 s (9×9×9 k-mesh) on 16 vCPUs (Intel Xeon).", "r²SCAN single point (19 atoms, 7×7×7 k-mesh): 17 s on 16 vCPUs (Intel Xeon).", "Together these used 14 vCPU-minutes."]}}